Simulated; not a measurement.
{"subject": "In₂O₃ with La on 3.12% of the In sites (9.5×10²⁰ cm⁻³)", "series": ["Dopants on 3.12% of the In sites of In₂O₃ (9.5×10²⁰ cm⁻³)", "La on In in In₂O₃"], "host": {"name": "In₂O₃", "space_group": "Ia-3", "conventional_vectors_ang": {"a": [0.0, 0.0, -10.157], "b": [0.0, 10.157, 0.0], "c": [10.157, 0.0, 0.0]}, "about": "Its lattice was relaxed beforehand in our DFT code, with r²SCAN.", "conduction_edge_at": "Γ", "valence_edge_at": "0.19 of the way from Γ to H"}, "cell": {"about": "One neutral dopant in a periodic cell with the undoped lattice, so the dopants form an ordered array, all of them substitutional, with no pairs, clusters or compensating defects. It doesn't show whether so much can be dissolved, or how much of it would be active in a real sample. In particular, one neutral dopant can't form a negative DX centre by taking another's electron.", "formula": "In31O48La", "nearest_dopants_apart_ang": 10.2, "vectors_ang": [[10.157, 0.0, 0.0], [0.0, 10.157, 0.0], [0.0, 0.0, 10.157]]}, "structure": {"method": "r²SCAN in VASP 6.6.1 (our patched build), on a k-mesh of 3×3×3, through Γ, with our own optimiser. PBEsol first relaxed 12 starts with no symmetry in a cell of 80 atoms: the dopant on each of the 2 distinct sites, and on the best one or two, with its neighbours moved out or in, with a bond broken in either of two ways, and shaken. r²SCAN then relaxed the lowest few there, each with the symmetry that it nearly had, and the best once more with no symmetry and a bond stretched. A form with less symmetry is taken only if it's lower by about 0.03 eV. In r²SCAN, a dopant whose valence differs from the replaced atom's began with a moment, and unless one is given lost it, or was lower without it. A hybrid's own relaxation, which wasn't run, might trap a carrier that this leaves free.", "site": "In 24d, beside 6 O", "point_group": "2", "keeps_the_site's_symmetry": true, "dopant's_move_ang": 0.04, "bonds_ang": ["O 2.292", "O 2.292", "O 2.369", "O 2.369", "O 2.427", "O 2.427"], "the_replaced_atom's_bonds_ang": ["O 2.135", "O 2.135", "O 2.205", "O 2.205", "O 2.228", "O 2.228"], "atoms_near_the_dopant_ang": ["La 0.000 0.000 0.000", "O -1.623 -1.069 -1.215", "O -1.623 1.069 1.215", "O 0.922 -1.406 1.669", "O 0.922 1.406 -1.669", "O 1.318 -1.568 -1.302", "O 1.318 1.568 1.302", "In 2.263 0.030 2.568", "In 2.263 -0.030 -2.568", "In 2.267 -2.568 0.341", "In 2.267 2.568 -0.341", "In -0.325 -2.252 -2.595", "In -0.325 2.252 2.595", "O 3.570 0.958 -1.111", "O 3.570 -0.958 1.111", "In -0.289 -2.894 2.560", "In -0.289 2.894 -2.560", "In -2.901 -0.039 -2.581", "In -2.901 0.039 2.581", "In -2.891 -2.576 -0.350", "In -2.891 2.576 0.350", "O -1.425 -1.323 3.474", "O -1.425 1.323 -3.473", "O 0.890 -0.985 -3.982", "O 0.890 0.985 3.982"], "other_forms": [{"energy_over_it_eV": 0.02, "site": "In 8b, beside 6 O", "point_group": "-3", "keeps_the_site's_symmetry": true, "dopant's_move_ang": 0.0, "bonds_ang": ["O 2.376", "O 2.376", "O 2.376", "O 2.376", "O 2.376", "O 2.376"]}], "notes": ["Another site or form lies close, and the other methods might prefer it."]}, "lattice_strain": {"method": "r²SCAN in VASP 6.6.1 (our patched build): the doped cell's stress, less the undoped cell's and corrected for the plane waves' cutoff and the forces left on its atoms, over the host's stiffness. This is the strain that would free the cell, to first order, averaged over the dopant's orientations. It includes the free carriers' own effect. The bands below are at the undoped lattice, and the gap's further change is the undoped host's under this strain, in r²SCAN.", "known_error": "Against measured lattices, for 17 dopants in Si, Ge, diamond, GaAs, GaSb and two oxides, the median error in the strain over the dopants' density was 0.25 Å³, or 9%, with every sign right, which passed our check. In those oxides, Nb's in SrTiO₃ was 1% too large, and Sn's in In₂O₃ 37% too small. It has no layered host.", "mean_linear_strain_percent": 0.384, "linear_strain_over_the_dopants'_density_ang3": 4.03, "gap's_further_change_eV": -0.065}, "bands": {"method": "Each method is a self-consistent run in VASP 6.6.1 (our patched build) on the structure above, with a Gaussian smearing of 0.08 eV and no spin–orbit coupling. Our own script unfolds its orbitals by projecting them on the host's Bloch states. A doped cell's band edge is where most of the weight of the host's edge state has gone, so the dopant's own states may lie in the gap beyond it. Where the dopant splits degenerate states, an edge or valley is the mean of those that fold onto one k-point of the cell. Changes are from the same cell with no dopant, and an edge's own shift is against the mean potential at the cores of the host's atoms beyond the dopant's neighbours. A share on an atom is that of the weight within all the atoms' spheres. Carriers count as free where over half of their orbital (or 35%, if that gives a whole number of them) lies on the host's few states nearest the edge, or nearly all on its nearest dozen, and the edge itself holds some. Two filled orbitals that share one such state evenly count as one. The plane waves reach 430 eV, with the PAW files In_d_GW, La_GW and O_GW. The array folds host states near the conduction edge onto each other, and the dopant's self-consistent potential mixes them. The scattering potential is the root-mean-square matrix element between those that first become nearly level, about 1.21 eV from the edge and 0.62 Å⁻¹ apart, times the cell's volume. Where a second band is nearly level at the same wavevector, the mean includes the element with it too, which may be zero by symmetry. In the Born approximation the rate of scattering between them goes as its square. It isn't a mobility, and says nothing of scattering between other states. It's left out where the dopant mixes them strongly with further levels.", "known_error": "For 11 isovalent dopants in tetrahedral hosts and In₂O₃, HSE06's change of gap, with the lattice free, always had the measured sign, and a median error of 0.02 eV, or 18% (15 to 34% in the meta-GGAs). It missed our check on the differences between one host's dopants. In our tests on F in ZnO and Al in Si, a cutoff of 620 eV with finer grids moved the meta-GGAs' change of gap, Fermi level and mass by at most 1%. For Al in 54 atoms of Si, a finer k-mesh moved HSE06's by 3%, 1% and under 1%. The array's shape matters. For 147 dopants in two shapes of cell, scaled to one concentration, r²SCAN's change of gap differed by a median of 0.012 eV (28% of it), and for one in ten by over 0.04 eV, or more than its own size. ", "HSE06, a screened hybrid": {"k_mesh": "2×2×2, shifted off Γ", "spin": "It was run without spin.", "outcome": "It gives no free carriers.", "undoped_gap_eV": 2.587, "gap_change_eV": 0.134, "conduction_edge": {"shift_eV": 0.115, "weight_kept_percent": 95, "on_the_dopant_percent": 0.3}, "valence_edge": {"shift_eV": -0.019, "weight_kept_percent": 96, "on_the_dopant_percent": 0.5}, "gap_between_the_cell's_filled_and_empty_bands_at_the_k_points_run_eV": 2.701, "conduction_band_at_the_level_that_one_electron_for_each_dopant_would_reach": {"slope_over_the_undoped_band's": 0.99, "with_only_the_seven_nearest_put_down_to_the_array": 0.98, "with_the_array's_own_slowing": 0.97, "weight_kept_percent": 96, "on_the_dopant_percent": 0.3, "on_the_replaced_atom_when_undoped_percent": 1.6}, "scattering_potential_for_electrons_eV_ang3": 54.0}, "r²SCAN, a meta-GGA": {"k_mesh": "3×3×3, through Γ", "spin": "It was run without spin.", "outcome": "It gives no free carriers.", "undoped_gap_eV": 1.647, "gap_change_eV": 0.138, "conduction_edge": {"shift_eV": 0.118, "weight_kept_percent": 94, "on_the_dopant_percent": 0.3}, "valence_edge": {"shift_eV": -0.019, "weight_kept_percent": 96, "on_the_dopant_percent": 1.4, "split_between": [{"shift_eV": -0.078, "weight_percent": 12}, {"shift_eV": -0.007, "weight_percent": 83}]}, "gap_between_the_cell's_filled_and_empty_bands_at_the_k_points_run_eV": 1.758, "conduction_band_at_the_level_that_one_electron_for_each_dopant_would_reach": {"slope_over_the_undoped_band's": 0.98, "with_only_the_seven_nearest_put_down_to_the_array": 0.98, "with_the_array's_own_slowing": 0.97, "weight_kept_percent": 96, "on_the_dopant_percent": 0.4, "on_the_replaced_atom_when_undoped_percent": 1.7}, "scattering_potential_for_electrons_eV_ang3": 52.0}, "TASK, a meta-GGA made for band gaps": {"k_mesh": "3×3×3, through Γ", "spin": "It was run without spin.", "outcome": "It gives no free carriers.", "undoped_gap_eV": 2.672, "gap_change_eV": 0.131, "conduction_edge": {"shift_eV": 0.111, "weight_kept_percent": 95, "on_the_dopant_percent": 0.3}, "valence_edge": {"shift_eV": -0.021, "weight_kept_percent": 96, "on_the_dopant_percent": 1.6}, "gap_between_the_cell's_filled_and_empty_bands_at_the_k_points_run_eV": 2.771, "conduction_band_at_the_level_that_one_electron_for_each_dopant_would_reach": {"slope_over_the_undoped_band's": 0.99, "with_only_the_seven_nearest_put_down_to_the_array": 0.98, "with_the_array's_own_slowing": 0.97, "weight_kept_percent": 96, "on_the_dopant_percent": 0.4, "on_the_replaced_atom_when_undoped_percent": 1.7}, "scattering_potential_for_electrons_eV_ang3": 63.0}, "LAK, a meta-GGA made for gaps and bonding": {"k_mesh": "3×3×3, through Γ", "spin": "It was run without spin.", "outcome": "It gives no free carriers.", "undoped_gap_eV": 1.913, "gap_change_eV": 0.136, "conduction_edge": {"shift_eV": 0.115, "weight_kept_percent": 94, "on_the_dopant_percent": 0.3}, "valence_edge": {"shift_eV": -0.021, "weight_kept_percent": 96, "on_the_dopant_percent": 1.6, "split_between": [{"shift_eV": -0.075, "weight_percent": 14}, {"shift_eV": -0.006, "weight_percent": 80}]}, "gap_between_the_cell's_filled_and_empty_bands_at_the_k_points_run_eV": 2.02, "conduction_band_at_the_level_that_one_electron_for_each_dopant_would_reach": {"slope_over_the_undoped_band's": 0.98, "with_only_the_seven_nearest_put_down_to_the_array": 0.98, "with_the_array's_own_slowing": 0.97, "weight_kept_percent": 96, "on_the_dopant_percent": 0.4, "on_the_replaced_atom_when_undoped_percent": 1.7}, "scattering_potential_for_electrons_eV_ang3": 51.0}, "agreement": "The methods agree on the number of free carriers. At the undoped lattice the gap widens in HSE06, r²SCAN, TASK and LAK."}, "run_times": ["PBEsol relaxation of a doped cell in VASP, 12 runs (80 atoms): 524 to 1,444 s each on 8 vCPUs (AMD EPYC).", "r²SCAN relaxation of a doped cell in VASP, 3 runs (80 atoms): 1,215 to 5,529 s each on 32 vCPUs (AMD EPYC).", "r²SCAN bands of the doped cell in VASP (80 atoms): 1,593 s on 32 vCPUs (Intel Xeon).", "r²SCAN bands of the undoped cell in VASP (80 atoms): 659 s on 32 vCPUs (AMD EPYC).", "TASK bands of the doped cell in VASP (80 atoms): 3,173 s on 32 vCPUs (AMD EPYC).", "the undoped cell's bands in VASP, with no result: 1,878 s on 32 vCPUs (Intel Xeon).", "TASK bands of the undoped cell in VASP (80 atoms): 966 s on 32 vCPUs (AMD EPYC).", "LAK bands of the doped cell in VASP (80 atoms): 1,644 s on 32 vCPUs (Intel Xeon).", "LAK bands of the undoped cell in VASP (80 atoms): 661 s on 32 vCPUs (Intel Xeon).", "HSE06 bands of the doped cell in VASP (80 atoms): 7,722 s on 32 vCPUs (Intel Xeon).", "HSE06 bands of the undoped cell in VASP (80 atoms): 4,072 s on 32 vCPUs (AMD EPYC).", "r²SCAN stress of the doped cell in VASP (80 atoms): 1,770 s on 32 vCPUs (AMD EPYC).", "r²SCAN stress of the undoped cell in VASP (80 atoms): 1,470 s on 16 vCPUs (AMD EPYC)."]}